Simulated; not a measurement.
{"formula": "Na2SeS3", "space_group": "P2_1/c", "property": "electric field gradients and quadrupole couplings", "method": {"name": "r²SCAN", "program": "dft", "known_error": "In our tests on 74 crystals, 83 quadrupole couplings of various elements lay typically 10% from the measured ones, and within 25% four times in five, though small ones can be far off."}, "notes": ["The gradients are for atoms at rest. Vzz is the tensor's principal value of largest size. A coupling is the size of eQVzz/h, for the isotope's tabulated quadrupole moment Q (Stone, IAEA, INDC(NDS)-0833, 2021). A site's number counts its element's sites in the structure's order.", "The remaining notes are on the crystal's structure and ground state.", "The gap in r²SCAN is typically 20 to 30% too narrow, by our tests."], "structure": {"cell": {"a": 5.736, "b": 11.911, "c": 8.496, "beta": 94.55}, "sites": [["Na", "4e", 0.2348, 0.2348, 0.1232], ["Na", "4e", 0.2566, 0.5833, 0.1369], ["Se", "4e", 0.1898, 0.5908, 0.7031], ["S", "4e", 0.1901, 0.0955, 0.8528], ["S", "4e", 0.2448, 0.0595, 0.3513], ["S", "4e", 0.2619, 0.7322, 0.8692]], "relaxed_in": "r²SCAN", "starting_structure": "a guess, made by putting other elements into another crystal's structure, and relaxing or resizing it with learned potentials"}, "values": {"sites": {"Na1": {"Vzz_1e21_V_per_m2": 0.64, "asymmetry": 0.66, "Vzz_axis": "towards a neighbouring S", "isotope": "23Na", "quadrupole_coupling_size_MHz": 1.61, "highest_NQR_line_MHz": 0.864}, "Na2": {"Vzz_1e21_V_per_m2": -0.26, "asymmetry": 0.72, "Vzz_axis": "at 47° to its shortest bond (to S)", "isotope": "23Na", "quadrupole_coupling_size_MHz": 0.662, "highest_NQR_line_MHz": 0.359}, "Se": {"Vzz_1e21_V_per_m2": -27.8, "asymmetry": 0.05}, "S1": {"Vzz_1e21_V_per_m2": 26.8, "asymmetry": 0.02, "isotope": "33S", "quadrupole_coupling_size_MHz": 44.9, "highest_NQR_line_MHz": 22.5}, "S2": {"Vzz_1e21_V_per_m2": 26.5, "asymmetry": 0.04, "isotope": "33S", "quadrupole_coupling_size_MHz": 44.5, "highest_NQR_line_MHz": 22.2}, "S3": {"Vzz_1e21_V_per_m2": 25.9, "asymmetry": 0.02, "isotope": "33S", "quadrupole_coupling_size_MHz": 43.5, "highest_NQR_line_MHz": 21.7}}}, "ground_state": {"method": "r²SCAN", "program": "dft", "energy_above_hull_meV_per_atom": 0, "magnetic_order": "none"}, "run_times": {"this_property": ["r²SCAN single point with electric field gradients (24 atoms, 84 k-points): 18 s on 16 vCPUs (Intel Xeon)."]}}